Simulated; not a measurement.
{"formula": "CaCu3Sn4O12", "space_group": "Im-3", "property": "magnetic ordering temperature, exchange couplings and magnons", "method": {"name": "r²SCAN fit to collinear orders' energies, with a classical Monte Carlo", "program": "The DFT code and UppASD 6.0.2", "known_error": "On insulators in our tests, it came within a quarter of the measured ordering temperature for 8 of 17, and was mostly too high."}, "notes": ["The couplings are from the energies of collinear orders, with the relaxed crystal held. 12 runs were made, in cells of up to 40 atoms. The k-meshes have 27 to 64 points.", "The Curie–Weiss temperature is much rougher than an ordering temperature, and can have the wrong sign where couplings compete.", "With the same couplings, quantum spins S would have mean-field and Curie–Weiss temperatures (S + 1)/S times as large as these classical ones.", "The values leave out spin–orbit coupling.", "The remaining notes are on the crystal's structure and ground state.", "r²SCAN can choose the wrong magnetic order, or give one to a crystal that really has none."], "caution": "Some of these results are doubtful; see the notes after them.", "structure": {"cell": {"a": 7.664}, "sites": [["Ca", "2a", 0, 0, 0], ["Cu", "6b", 0, 0.5, 0.5], ["Sn", "8c", 0.25, 0.25, 0.25], ["O", "24g", 0, 0.1708, 0.3075]], "relaxed_in": "r²SCAN", "starting_structure": "a calculated one from the Materials Project"}, "values": {"curie_temperature_K": null}, "measured": ["The measured magnetic order is ferromagnetic, at low temperature (quoted by Cheng et al., Physical Review B, 2011).", "The measured Curie temperature is 10 K (quoted by Cheng et al., Physical Review B, 2011).", "A real order can be non-collinear, or repeat over a longer distance than any of the few arrangements that are calculated."], "ground_state": {"method": "r²SCAN", "program": "dft", "energy_above_hull_meV_per_atom": 34, "magnetic_order": "ferromagnetic"}, "notes_on_the_results": {"notes": ["This fit gave KCuF₃ five times its measured temperature, so with spins on Cu none of the figures below is given as a value.", "They are fitted to E = −Σ J e·e over pairs of unit vectors, so a positive J favours parallel spins. There are 6 couplings, out to 7.7 Å, which take in those of longer bonds. Of the couplings, 3 are too small to tell from none, and taken as none. The fit misses the energies by 0.08 meV per spin, where those energies span 2.1 meV per spin. So large a misfit could hide weak couplings that matter, so the results are rough. The spins are Cu 1.0 μB, by the orders' net moments.", "The chief couplings in meV, each with the first atom's number of such neighbours: Cu–Cu +0.19 (4 at 3.83 Å), +0.29 (8 at 5.42 Å), −0.21 (2 at 7.66 Å).", "All of one atom's couplings add up to: Cu +2.70 meV.", "In the model this order is stable against every small turn, so no spiral, canting or other order lies lower.", "In a classical Monte Carlo (UppASD) it orders at 8.0 K, against 10 K in mean field. The Curie–Weiss temperature is +10 K.", "Magnons, by UppASD's linear spin-wave theory without anisotropy: their band is 9.4 meV wide, and the stiffness D of ħω = Dq² is 19 meV Å². That is an exchange stiffness A of 0.10 pJ/m.", "The remaining notes are on the crystal's structure and ground state.", "Without a U, the gap in r²SCAN of a compound with moments on an open d shell can be several times too narrow."]}, "run_times": {"this_property": ["r²SCAN single point, 8 runs (40 atoms, spin-polarised): from 19 s (3×3×3 k-mesh) to 56 s (30 k-points) on 16 vCPUs, summing to 5.2 min.", "r²SCAN single point, 4 runs (spin-polarised): from 17 s (20 atoms, 4×4×4 k-mesh) to 30 s (40 atoms, 3×3×3 k-mesh) on 4 vCPUs (AMD EPYC), summing to 94 s.", "UppASD, classical Heisenberg Monte Carlo temperature scan with the model's ground state and spin waves (3 spins and 21 couplings per cell, supercells of some thousands of spins): 21 s on 16 vCPUs (AMD EPYC).", "Together these used 95 vCPU-minutes."]}}